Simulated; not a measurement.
{"formula": "C20H32Cl9In3P4", "space_group": "P1", "property": "band gap under pressure", "method": {"name": "r²SCAN+rVV10, from cells of slightly less and more volume with the shape and atoms relaxed, at 0 K", "program": "dft", "known_error": "In our tests of r²SCAN on nine mostly stiff crystals without moments, the gap's dE/d ln V was on average 1.0 eV from the measured one and its dE/dP 7 meV per GPa, though a soft crystal's error per GPa can be many times that."}, "notes": ["Its molecules, chains or layers are only weakly bound to one another, so the modulus, and any slope per GPa, is rough.", "The remaining notes are on the crystal's structure and ground state.", "The gap in r²SCAN+rVV10 is typically 20 to 30% too narrow, by our tests."], "caution": "Some of these results are doubtful; see the notes after them.", "values": {"gap_slope_with_pressure_meV_per_GPa": 31.7, "gap_slope_with_log_volume_eV": -0.32, "least_direct_gap_slope_with_log_volume_eV": -0.31, "hydrostatic_bulk_modulus_GPa": 10.0}, "structure": {"cell": {"a": 8.029, "b": 9.342, "c": 12.77, "alpha": 102.39, "beta": 93.37, "gamma": 93.09}, "sites": [["In", "1a", 0.0053, 0.0007, 0.003], ["In", "1a", 0.0903, 0.482, 0.5936], ["In", "1a", 0.6742, 0.3988, 0.4385], ["C", "1a", 0.1429, 0.5563, 0.8944], ["C", "1a", 0.1432, 0.0798, 0.4893], ["C", "1a", 0.1827, 0.6696, 0.1954], ["C", "1a", 0.2445, 0.7975, 0.2673], ["C", "1a", 0.2607, 0.54, 0.1924], ["C", "1a", 0.2935, 0.2166, 0.7036], ["C", "1a", 0.3234, 0.2236, 0.2418], ["C", "1a", 0.3582, 0.3481, 0.7741], ["C", "1a", 0.3729, 0.0871, 0.7035], ["C", "1a", 0.3844, 0.7954, 0.3358], ["C", "1a", 0.402, 0.536, 0.2608], ["C", "1a", 0.4318, 0.6636, 0.8003], ["C", "1a", 0.4649, 0.666, 0.3338], ["C", "1a", 0.5014, 0.3457, 0.8412], ["C", "1a", 0.5141, 0.0865, 0.7714], ["C", "1a", 0.5788, 0.2161, 0.8402], ["C", "1a", 0.5947, 0.3173, 0.1298], ["C", "1a", 0.6185, 0.8005, 0.5481], ["C", "1a", 0.8159, 0.7528, 0.3605], ["C", "1a", 0.9419, 0.1298, 0.6755], ["P", "1a", 0.1091, 0.2093, 0.6122], ["P", "1a", 0.2638, 0.5213, 0.7776], ["P", "1a", 0.4947, 0.3613, 0.2554], ["P", "1a", 0.6502, 0.6721, 0.4242], ["H", "1a", 0.0389, 0.0825, 0.4309], ["H", "1a", 0.0445, 0.469, 0.8867], ["H", "1a", 0.0734, 0.6713, 0.1416], ["H", "1a", 0.0864, 0.6606, 0.8977], ["H", "1a", 0.1497, 0.9685, 0.5022], ["H", "1a", 0.1829, 0.8984, 0.2692], ["H", "1a", 0.2226, 0.562, 0.9676], ["H", "1a", 0.2596, 0.1151, 0.4593], ["H", "1a", 0.2095, 0.4407, 0.1366], ["H", "1a", 0.2416, 0.2226, 0.1704], ["H", "1a", 0.2522, 0.2469, 0.3128], ["H", "1a", 0.3231, -0.0148, 0.6505], ["H", "1a", 0.3757, 0.1167, 0.2338], ["H", "1a", 0.3774, 0.766, 0.7935], ["H", "1a", 0.4326, 0.8963, 0.3908], ["H", "1a", 0.495, 0.6795, 0.8803], ["H", "1a", 0.5215, 0.635, 0.7396], ["H", "1a", 0.504, 0.7643, 0.5796], ["H", "1a", 0.5025, 0.3104, 0.0622], ["H", "1a", 0.5542, 0.4465, 0.8944], ["H", "1a", 0.5747, -0.0145, 0.7711], ["H", "1a", 0.6099, 0.9119, 0.5355], ["H", "1a", 0.6484, 0.2111, 0.1238], ["H", "1a", 0.6899, 0.2164, 0.8927], ["H", "1a", 0.6951, 0.3997, 0.1277], ["H", "1a", 0.725, 0.7985, 0.605], ["H", "1a", 0.7849, 0.8618, 0.3506], ["H", "1a", 0.8298, 0.6831, 0.2817], ["H", "1a", 0.8253, 0.1243, 0.6261], ["H", "1a", 0.929, 0.1993, 0.7545], ["H", "1a", 0.9328, 0.7593, 0.4098], ["H", "1a", 0.9715, 0.0202, 0.685], ["Cl", "1a", 0.0032, 0.2528, 0.992], ["Cl", "1a", 0.1088, 0.741, 0.5871], ["Cl", "1a", 0.2877, 0.9392, 0.0036], ["Cl", "1a", 0.3828, 0.4389, 0.5174], ["Cl", "1a", 0.6562, 0.1392, 0.4429], ["Cl", "1a", 0.7865, 0.4786, 0.642], ["Cl", "1a", 0.8468, 0.8507, 0.8531], ["Cl", "1a", 0.8867, 0.9811, 0.1656], ["Cl", "1a", 0.9774, 0.4028, 0.3901]], "relaxed_in": "r²SCAN+rVV10", "starting_structure": "a measured one from the Crystallography Open Database"}, "ground_state": {"method": "r²SCAN+rVV10", "program": "dft", "energy_above_hull_meV_per_atom": 64, "band_gap_eV": 3.57, "magnetic_order": "none"}, "notes_on_the_results": {"notes": ["With 2% less and more volume (steps of 0.02 in ln V), and the shape and atoms relaxed, the pressure changes by +0.22 and −0.18 GPa, which is a bulk modulus of 10.0 GPa. Each 1% of volume changes a by 0.30%, b by 0.24% and c by 0.47%, and the angles too.", "The r²SCAN+rVV10 gap changes by +7 meV when squeezed and by −6 meV when stretched, so dE/d ln V is −0.32 eV and dE/dP is 31.7 meV per GPa.", "The least direct gap changes by +7 meV when squeezed and by −6 meV when stretched, so its dE/d ln V is −0.31 eV and its dE/dP is 31.1 meV per GPa.", "A slope of under 1 eV in the volume is within the method's error, so even its sign is unsure."]}, "run_times": {"this_property": ["r²SCAN+rVV10 relaxation in a fixed cell, 9 runs (68 atoms, 48 k-points): from 73 s (1 step) to 4.5 min (8 steps) on 16 vCPUs (AMD EPYC), summing to 29 min.", "r²SCAN+rVV10 single point with band energies, 3 runs (68 atoms, 12 k-points): from 40 s (bands at 30 k-points) to 76 s (bands at 54 k-points) on 16 vCPUs (AMD EPYC), summing to 3.0 min.", "Together these used 8.6 vCPU-hours."]}}